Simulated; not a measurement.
{"formula": "MgHfF6", "space_group": "Fm-3m", "property": "dielectric response", "method": {"name": "r²SCAN perturbation theory, at 0 K", "program": "dft", "known_error": "In our tests against measurements, in r²SCAN, electronic permittivities under 5, in transition metals' compounds, were typically 10% off (4 crystals), and static ones under 20 were 4% off (85, mostly measured at room temperature)."}, "notes": ["The indices and the reflectance, at normal incidence, hold well below the gap and above the vibrations, and the polarisability is by Clausius and Mossotti's relation.", "Tensors have x along a and y in the plane of a and b, and a Born tensor is that of the atom at its site's listed position, with a row for each direction of the field.", "The listed frequencies are harmonic, at Γ and transverse, with each degenerate set given once, and a negative one is imaginary. Stability away from Γ wasn't calculated.", "The values leave out spin–orbit coupling.", "The remaining notes are on the crystal's structure and ground state.", "The gap of a halide in r²SCAN is typically 25 to 35% too narrow, by our tests."], "caution": "Some of these results are doubtful; see the notes after them.", "values": {"static_permittivity": 5.16, "electronic_permittivity": 1.93, "ionic_permittivity": 3.23, "refractive_index": 1.39, "principal_refractive_indices": [1.389, 1.389, 1.389], "birefringence": 0.0, "reflectance_below_the_gap": 0.027, "electronic_polarisability_Å3_per_formula_unit": 7.1, "static_permittivity_tensor": [[5.16, 0, 0], [0, 5.16, 0], [0, 0, 5.16]], "electronic_permittivity_tensor": [[1.93, 0, 0], [0, 1.93, 0], [0, 0, 1.93]], "born_charges_e": [{"site": "Mg", "mean": 2.34}, {"site": "Hf", "mean": 4.35}, {"site": "F", "mean": -1.12, "tensor": [[-2.03, 0, 0], [0, -0.66, 0], [0, 0, -0.66]]}], "infrared_active_frequencies_cm-1": [192, 357, 528], "permittivity_that_each_adds": [2.17, 0.27, 0.79], "other_optical_frequencies_cm-1": [-20, 143, 261, 522, 668], "highest_polar_longitudinal_frequency_cm-1": 646}, "structure": {"cell": {"a": 7.953}, "sites": [["Mg", "4a", 0, 0, 0], ["Hf", "4b", 0.5, 0.5, 0.5], ["F", "24e", 0.2486, 0, 0]], "relaxed_in": "r²SCAN", "starting_structure": "a calculated one, made by putting other elements into a structure from the Materials Project or the Crystallography Open Database and relaxing it with the learned potential PET-OMat"}, "ground_state": {"method": "r²SCAN", "program": "dft", "energy_above_hull_meV_per_atom": 0, "magnetic_order": "none"}, "notes_on_the_results": {"notes": ["Of the 3.23 that the ions add to the mean permittivity, 2.17 comes from the vibration at 192 cm⁻¹ (kinetic energy 74% F and 25% Hf), 0.79 from that at 528 cm⁻¹ (89% F) and 0.27 from that at 357 cm⁻¹ (87% Mg and 11% Hf).", "The lowest optical vibration's kinetic energy is 100% F, and the highest one's 100% F.", "The lowest frequency is too near zero to tell whether the crystal would distort, since for such a vibration a real one under 29 cm⁻¹ can't be told from an imaginary one.", "The structure's symmetry forbids piezoelectricity."]}, "run_times": {"this_property": ["r²SCAN DFPT Γ-point phonons, permittivity and Born charges with their ground state (8 atoms, 4×4×4 k-mesh): 75 s on 4 vCPUs (Intel Xeon)."]}}